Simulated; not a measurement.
{"formula": "Rb2Li2ThTe4", "space_group": "C2/m", "property": "band gap under pressure", "method": {"name": "r²SCAN+rVV10, from cells of slightly less and more volume with the shape and atoms relaxed, at 0 K", "program": "dft", "known_error": "In our tests of r²SCAN on nine mostly stiff crystals without moments, the gap's dE/d ln V was on average 1.0 eV from the measured one and its dE/dP 7 meV per GPa, though a soft crystal's error per GPa can be many times that."}, "notes": ["The slopes leave out spin–orbit coupling, which can change them.", "The remaining notes are on the crystal's structure and ground state.", "The gap in r²SCAN+rVV10 is typically 20 to 30% too narrow, by our tests.", "With spin–orbit coupling a gap in r²SCAN+rVV10 is usually too narrow, so it needn't be nearer the real one than the gap without."], "values": {"gap_slope_with_pressure_meV_per_GPa": -61.8, "gap_slope_with_log_volume_eV": 1.54, "least_direct_gap_slope_with_log_volume_eV": 1.6, "hydrostatic_bulk_modulus_GPa": 24.9}, "structure": {"cell": {"a": 16.739, "b": 4.603, "c": 8.503, "beta": 109.98}, "sites": [["Rb", "4i", 0.1375, 0, 0.5643], ["Li", "4i", 0.3177, 0, 0.0115], ["Th", "2a", 0, 0, 0], ["Te", "4i", 0.1973, 0, 0.1775], ["Te", "4i", 0.4835, 0, 0.2407]], "relaxed_in": "r²SCAN+rVV10", "starting_structure": "a calculated one from the Alexandria database"}, "ground_state": {"method": "r²SCAN+rVV10", "program": "dft", "energy_above_hull_meV_per_atom": 0, "band_gap_eV": 1.81, "band_gap_with_spin_orbit_eV": 1.63, "magnetic_order": "none"}, "notes_on_the_results": {"notes": ["With 2% less and more volume (steps of 0.02 in ln V), and the shape and atoms relaxed, the pressure changes by +0.52 and −0.47 GPa, which is a bulk modulus of 24.9 GPa. Each 1% of volume changes a by 0.30%, b by 0.28% and c by 0.42%, and the angles too.", "The r²SCAN+rVV10 gap changes by −31 meV when squeezed and by +30 meV when stretched, so dE/d ln V is 1.54 eV and dE/dP is −61.8 meV per GPa.", "The least direct gap changes by −32 meV when squeezed and by +32 meV when stretched, so its dE/d ln V is 1.60 eV and its dE/dP is −64.1 meV per GPa."]}, "run_times": {"this_property": ["r²SCAN+rVV10 relaxation in a fixed cell, 7 runs (9 atoms, 128 k-points): from 8 s (3 steps) to 23 s (4 steps) on 16 vCPUs, summing to 1.7 min.", "r²SCAN+rVV10 single point with band energies, 3 runs (9 atoms, 36 k-points): from 15 s (bands at 40 k-points) to 22 s (bands at 39 k-points) on 4 vCPUs (Intel Xeon), summing to 59 s.", "Together these used 31 vCPU-minutes."]}}